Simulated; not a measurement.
{"material": "amorphous Al₆₇Si₂₆B₇ oxynitride with 48% N", "family": "silicate glasses and oxynitrides", "design": {"base": "Al", "second": "Si", "second_percent": 26, "third": "B", "third_percent": 7, "fourth": null, "fourth_percent": 0, "nitrogen": 48}, "nominal_atomic_percent": {"Al": 28.95, "B": 3.02, "N": 27.26, "O": 29.53, "Si": 11.23}, "method": "One cell of this glass, which learned potentials quenched from the melt and DFT then relaxed. One cell's values scatter about the glass's. Springs kept the hot anions from pairing. So fast a quench leaves more disorder than a real glass has, and the composition may really crystallise or unmix. VASP then calculated the cells in r²SCAN+rVV10 at one k-point, without spin. A cell counts as relaxed if no force is over 0.15 eV/Å. A learned potential proposes how the ions follow a strain or a field, and directions in which it slides are pinned. That can leave one cell's modulus a fifth too high. The moduli are Voigt's averages, an upper bound. Neighbours are counted within 1.32 times the cation's usual distance to its three nearest anions, and their means are over the cations. The mean bond length averages each kind of bond's median. The formation energy is from the elements' crystals and molecules, whose runs had their own cutoff and k-meshes, with no correction. The electrons' responses are plain r²SCAN's. The spectrum is of independent electrons on a finer mesh, with the empty bands raised by HSE06's shift. Tauc's line is fitted where α is 30,000 to 200,000 per cm, and no gap is given where it ends well below the cells' lowest transitions. The index is at 633 nm, from ε∞ in a finite field, with that spectrum's dispersion.", "check_against_measurements": {"summary": "Against measurements on dense films and bulk glasses of oxides and oxynitrides, this method's mean error, and its root-mean-square error in a change, were: density 1% low and 5% (45 cases); Young's modulus 18% low and 21% (29 cases); index 1% high and 3% (34 cases); dielectric constant κ 3% low and 37% (76 cases); Tauc gap 13% low and 23% (31 cases, and 1 with no value). Over amorphous materials of all sorts, they were 1% high and 2% for 50 bond lengths, and 1% high and 13% for 53 coordination numbers. No formation energy or thermal conductivity was compared.", "properties": {"density": {"bar": "met", "least_change_taken_as_resolved": "12%"}, "Young's modulus": {"bar": "missed, with an error in a change of 21% (23% among films), against a bar of 11% and 64% for predicting no change", "least_change_taken_as_resolved": "26%"}, "refractive index": {"bar": "missed, with an error in a change of 4.1% among films, against a bar of 3.5% and 19% for predicting no change", "least_change_taken_as_resolved": "7%"}, "dielectric constant κ": {"bar": "missed, with an error in a change of 37% (45% among films), against a bar of 15% and 90% for predicting no change", "least_change_taken_as_resolved": "57%"}, "Tauc gap": {"bar": "missed, with an error in a change of 23%, against a bar of 9% and 39% for predicting no change", "least_change_taken_as_resolved": "26%"}, "mean bond length": {"bar": "missed, with an error in a change of 2.7% among films, against a bar of 2% and 22% for predicting no change", "least_change_taken_as_resolved": "4%"}, "mean coordination number": {"bar": "missed, with an error in a change of 13% (15% among films), against a bar of 10% and 69% for predicting no change", "least_change_taken_as_resolved": "17%"}}}, "caution": "Some of these results are doubtful; see the notes after them.", "atoms_in_the_cell": {"Al": 31, "B": 3, "N": 28, "O": 31, "Si": 11}, "density_g_per_cm3": 2.993, "youngs_modulus_gpa": 169.885, "mean_coordination": 4.089, "mean_bond_length_angstrom": 1.789, "formation_energy_ev_per_atom": -2.159, "static_dielectric_constant": 8.29, "refractive_index": 1.847, "tauc_gap_ev": 4.604, "bulk_modulus_gpa": 113.686, "shear_modulus_gpa": 67.903, "electronic_dielectric_constant": 3.328, "hse06_gap_between_levels_at_gamma_ev": 3.982, "failures": [], "structure_from_the_learned_potential": {"cubic_cell_side_angstrom": 10.482, "positions_angstrom": {"Al": [[9.034, 10.313, 6.702], [7.284, 0.423, 0.006], [4.891, 6.371, 2.968], [6.447, 8.151, 9.545], [1.8, 9.647, 3.838], [7.988, 6.04, 0.039], [7.584, 8.36, 5.086], [1.887, 8.806, 9.575], [3.911, 8.47, 7.347], [4.596, 3.439, 1.694], [9.341, 8.434, 0.002], [0.564, 6.353, 0.774], [4.68, 10.138, 10.033], [5.92, 0.23, 7.644], [4.767, 9.094, 4.35], [10.009, 4.059, 4.021], [3.057, 1.003, 1.832], [1.62, 3.794, 2.094], [1.294, 6.352, 7.934], [2.786, 2.488, 9.756], [0.347, 2.722, 7.272], [6.204, 8.563, 2.13], [3.384, 0.821, 5.947], [9.263, 1.603, 1.705], [10.253, 8.158, 5.294], [4.985, 5.347, 0.013], [0.084, 4.068, 9.777], [6.406, 1.875, 2.647], [4.549, 6.221, 5.536], [3.056, 8.336, 1.638], [6.672, 1.754, 5.647]], "B": [[8.149, 3.866, 8.92], [0.823, 1.627, 3.401], [7.215, 3.305, 0.497]], "N": [[4.501, 8.14, 2.695], [8.297, 7.412, 9.25], [7.532, 2.018, 1.129], [10.16, 3.747, 5.828], [1.284, 7.924, 4.299], [5.926, 1.074, 9.332], [4.974, 5.184, 6.95], [9.202, 6.821, 1.309], [5.255, 9.107, 8.459], [7.837, 5.701, 6.852], [6.644, 9.289, 3.782], [4.732, 7.99, 5.797], [8.993, 9.657, 4.974], [6.874, 3.555, 8.288], [8.36, 4.809, 3.398], [1.192, 10.413, 9.079], [4.033, 3.093, 8.565], [6.271, 9.405, 0.517], [6.844, 3.572, 5.556], [9.437, 4.033, 8.281], [8.227, 4.182, 10.374], [8.884, 10.137, 9.905], [1.013, 4.99, 3.446], [5.779, 3.589, 0.215], [10.156, 6.638, 6.925], [1.961, 2.121, 2.753], [5.076, 1.112, 6.273], [7.391, 1.382, 4.016]], "O": [[0.705, 0.494, 4.112], [3.764, 5.639, 9.352], [10.228, 1.807, 0.187], [8.767, 7.266, 4.228], [5.869, 5.739, 4.343], [5.921, 3.571, 2.993], [9.875, 1.211, 7.846], [0.603, 8.124, 0.057], [2.324, 9.857, 2.145], [3.401, 6.066, 4.111], [7.494, 0.637, 6.874], [3.377, 10.272, 4.471], [2.352, 7.782, 8.161], [8.871, 10.431, 2.279], [3.37, 0.935, 0.031], [6.861, 6.881, 2.339], [4.476, 5.287, 1.696], [1.269, 2.977, 8.919], [7.975, 8.422, 6.856], [2.316, 5.084, 7.267], [2.981, 3.435, 0.845], [0.471, 4.475, 0.965], [6.235, 6.52, 10.285], [0.664, 5.81, 9.501], [10.089, 2.418, 3.117], [2.889, 9.936, 7.041], [1.995, 6.891, 1.9], [4.715, 1.617, 2.174], [1.675, 1.449, 6.629], [3.41, 8.78, 10.469], [0.234, 9.468, 6.731]], "Si": [[5.594, 2.743, 9.136], [8.555, 7.082, 7.598], [1.365, 10.46, 7.404], [10.169, 0.662, 9.471], [8.098, 10.383, 3.734], [1.829, 6.439, 3.597], [6.547, 4.536, 6.905], [6.854, 4.386, 4.104], [8.403, 6.432, 2.826], [3.728, 4.708, 8.003], [9.429, 4.93, 6.775]]}}, "structure_relaxed_by_dft": {"cubic_cell_side_angstrom": 10.466, "positions_angstrom": {"Al": [[9.013, 10.279, 6.7], [7.275, 0.425, 0.001], [4.89, 6.357, 2.959], [6.431, 8.141, 9.527], [1.797, 9.629, 3.833], [7.964, 6.043, 0.068], [7.566, 8.344, 5.091], [1.891, 8.796, 9.558], [3.907, 8.464, 7.332], [4.582, 3.423, 1.696], [9.329, 8.429, 0.012], [0.571, 6.347, 0.772], [4.674, 10.129, 10.019], [5.909, 0.235, 7.633], [4.765, 9.08, 4.343], [9.987, 4.049, 4.011], [3.048, 1.002, 1.834], [1.616, 3.784, 2.093], [1.296, 6.354, 7.916], [2.77, 2.477, 9.74], [0.353, 2.724, 7.248], [6.199, 8.548, 2.128], [3.377, 0.83, 5.931], [9.25, 1.6, 1.704], [10.237, 8.135, 5.297], [4.959, 5.339, 0.013], [0.094, 4.076, 9.754], [6.397, 1.854, 2.639], [4.539, 6.205, 5.526], [3.047, 8.32, 1.63], [6.663, 1.747, 5.638]], "B": [[8.13, 3.881, 8.918], [0.831, 1.62, 3.408], [7.191, 3.306, 0.506]], "N": [[4.493, 8.127, 2.69], [8.285, 7.399, 9.251], [7.519, 2.014, 1.121], [10.138, 3.75, 5.814], [1.28, 7.906, 4.291], [5.915, 1.075, 9.319], [4.96, 5.16, 6.931], [9.201, 6.826, 1.32], [5.251, 9.097, 8.442], [7.817, 5.696, 6.847], [6.636, 9.267, 3.781], [4.728, 7.973, 5.787], [8.985, 9.623, 4.967], [6.862, 3.552, 8.282], [8.348, 4.793, 3.376], [1.201, 10.408, 9.063], [4.014, 3.082, 8.543], [6.266, 9.391, 0.516], [6.839, 3.563, 5.543], [9.418, 4.034, 8.275], [8.202, 4.188, 10.377], [8.868, 10.121, 9.864], [1.009, 4.977, 3.442], [5.756, 3.587, 0.217], [10.139, 6.638, 6.911], [1.975, 2.121, 2.783], [5.072, 1.115, 6.266], [7.394, 1.376, 4.009]], "O": [[0.695, 0.484, 4.111], [3.738, 5.622, 9.333], [10.212, 1.806, 0.188], [8.745, 7.239, 4.239], [5.865, 5.728, 4.334], [5.916, 3.553, 2.982], [9.879, 1.202, 7.819], [0.606, 8.122, 0.062], [2.309, 9.839, 2.134], [3.4, 6.052, 4.103], [7.485, 0.64, 6.869], [3.374, 10.25, 4.461], [2.352, 7.779, 8.14], [8.859, 10.405, 2.266], [3.364, 0.93, 0.031], [6.85, 6.861, 2.323], [4.454, 5.269, 1.697], [1.265, 2.976, 8.897], [7.959, 8.419, 6.86], [2.304, 5.087, 7.23], [2.971, 3.405, 0.847], [0.482, 4.473, 0.956], [6.209, 6.512, 10.262], [0.67, 5.815, 9.479], [10.079, 2.42, 3.099], [2.887, 9.931, 7.028], [1.996, 6.873, 1.893], [4.71, 1.595, 2.17], [1.68, 1.462, 6.599], [3.415, 8.765, 10.449], [0.234, 9.444, 6.725]], "Si": [[5.576, 2.741, 9.12], [8.538, 7.074, 7.596], [1.358, 10.457, 7.385], [10.16, 0.663, 9.452], [8.098, 10.356, 3.732], [1.824, 6.421, 3.591], [6.536, 4.521, 6.894], [6.847, 4.374, 4.09], [8.399, 6.418, 2.825], [3.71, 4.693, 7.98], [9.411, 4.926, 6.767]]}}, "notes_on_the_results": {"known_limit": "Over the 6 cells of amorphous Al₆₇Si₂₆B₇ oxynitride with 48% N, 2 of the 18 B atoms have only two neighbours. The learned potential's fast quench often leaves such atoms, so boron's coordination here, and the properties that depend on it, needn't be a real glass's."}, "run_times": ["melt and quench on the learned potential PET-MAD-S 1.6 (with VASP's single points, to correct its pressure), 6 runs (97 to 104 atoms): 2,701 to 3,795 s each on 4 vCPUs (Intel Xeon).", "r²SCAN+rVV10 relaxation in VASP, 6 runs (97 to 104 atoms): 222 to 328 s each on 16 vCPUs (AMD EPYC, Intel Xeon).", "r²SCAN response to a field in VASP, 4 runs (97 to 104 atoms): 731 to 1,380 s each on 16 vCPUs (AMD EPYC).", "r²SCAN+rVV10 force constants in VASP, 4 runs (97 to 104 atoms): 549 to 724 s each on 16 vCPUs (AMD EPYC).", "r²SCAN+rVV10 elastic constants in VASP, 6 runs (97 to 104 atoms): 556 to 990 s each on 16 vCPUs (AMD EPYC, Intel Xeon).", "HSE06 levels in VASP, 4 runs (97 to 104 atoms): 88 to 157 s each on 16 vCPUs (AMD EPYC, Intel Xeon).", "r²SCAN optical spectrum in VASP, 4 runs (97 to 104 atoms): 354 to 478 s each on 16 vCPUs (AMD EPYC, Intel Xeon)."]}